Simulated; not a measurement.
{"material": "amorphous SiO₂/largely crystalline HfO₂ with an oxide layer of 50% Al and 50% Ti, at 3.6×10¹⁴ cations/cm²", "family": "thinner and thicker dipole layers between amorphous silica and largely crystalline hafnia", "design": {"dopant": "Al", "codopant": "Ti", "share": 50, "cations": 4}, "added_cations_1e14_per_cm2": {"Al": 1.81, "Ti": 1.81}, "method": "Learned potentials made this structure. NEP89 quenched the two films, and PET-MAD relaxed them, and then, with every mass set to 25 u, melted the middle of the stack at 5000 K, held it at 3200 K for 4.5 ps, cooled it to 1400 K in 9 ps and then to 100 K, and relaxed it. r²SCAN at 500 eV (PAW, Γ point, dipole correction) then relaxed it for up to 12 steps, towards 0.12 eV/Å. Atoms tagged 0 stayed where the potentials put them, and those tagged 2 moved as one body. The undoped stacks' and crystalline oxides' values were calculated beforehand in the DFT code, with the same PAW files. A threshold shift is the vacuum step of a blank, which is the same stack with a layer of HfO₂, less this stack's. The blank's layer has as many cations as this one. What HSE06 adds to the blank is taken from a blank with eight. No cell was tested for whether bonds still join the silica to the hafnia.", "check_against_measurements": "At this dose the method failed its check. With La, Al and Y, mean shifts from the blank were 0.165 V off, where predicting no shift gives 0.166, though the three came out in the measured order. From the stack with no layer, which wasn't the check's zero, they were 0.05 V off. The measured values were interpolated or scaled from other doses, and the other elements and quantities are unchecked at this one. Measured with Al alone, in other stacks: +40 mV for each 10¹⁴/cm² (Suarez-Segovia et al., IEEE Electron Device Letters), and +0.12 V for 0.56 nm of its oxide (Zheng et al., IEEE Transactions on Electron Devices, 2022). Measured with Ti alone, in other stacks: about +0.25 V for 1 nm of its oxide (Maeng et al., Applied Physics Letters 96, 082905, 2010).", "limits": "There is no silicon channel, gate metal or fixed charge, and the layer was put at the interface by hand. The potentials have no explicit long-range electrostatics. PET-MAD's energies favour large dipoles more than r²SCAN's do, so it probably exaggerates differences between layers. The slab's free faces can set its gap. The melt's height is fixed by an assumed volume for each oxide, which the added thickness mostly repeats.", "note": "This is one small glass. Its step scatters from glass to glass by 0.6 to 1.2 V, depending on the layer, so only the mean of many is a prediction. A state's shares are as the DFT code divides it among the atoms, and another division would give other shares.", "zero_of_the_shifts": "The blank only adds HfO₂ to HfO₂, which should shift nothing, yet its vacuum step lies 0.21 ± 0.05 V from that of the stack with no layer, for an unknown cause. So the zero of these shifts is unsure by about that much, and those from the blank were mostly more negative than the measured ones.", "threshold_shift_of_all_cells_V": {"mean": 0.027, "standard_error": 0.071, "cells": 127, "mean_from_the_stack_with_no_layer": 0.244}, "r2SCAN": {"vacuum_step_hafnia_less_silica_eV": -1.747, "slab_gap_eV": 3.407, "highest_filled_state_shares": {"O": 0.95, "Si": 0.04, "Hf": 0.01, "Ti": 0.0, "Al": 0.01}, "lowest_empty_state_shares": {"O": 0.19, "Si": 0.0, "Hf": 0.03, "Ti": 0.76, "Al": 0.02}, "threshold_shift_V": -0.045, "largest_force_left_eV_per_angstrom": 0.109, "dopants": {"Al": {"effective_coordination_number": 3.91, "oxygen_bond_angstrom": 1.781, "share_of_its_oxygens_on_Si": 0.25, "share_of_its_oxygens_on_Hf": 0.5}, "Ti": {"effective_coordination_number": 4.49, "oxygen_bond_angstrom": 1.877, "share_of_its_oxygens_on_Si": 0.0, "share_of_its_oxygens_on_Hf": 0.78}}, "Si_O_Si_bridges": 46, "oxygens_on_one_Si": 4, "O_O_bonds": 0}, "structure_from_the_learned_potentials": {"cell_angstrom": [10.5, 10.5, 28.0], "elements": "O Si O O O O O O O O O O O Si Si Si O O Si Si O O O O Si Si O Si Si O Si O Si O O O O Si O Si Si O O O Si O O O O O Si O O O O O O O Si O Si O Si O O Si Si Si Si O O O O Hf O O O Hf O O O Hf O O Hf O O Hf Hf O O Hf O O O O Hf O O O O Hf Hf O Hf O Hf Hf O Hf O O O Hf O O Hf O O Hf O O O Hf Hf O Hf O O O O Hf Hf O O Hf O O O O O Hf O O Ti O O O Al O O O O Al Ti", "tags": "10011000111011110011001000001110011011000111110101101001111000011100110012112122211122112221111112212122222121121222112122112111221221122111222111111111111", "positions_angstrom": [[7.968, 8.778, 12.265], [8.002, 7.991, 6.24], [7.133, 3.147, 7.611], [7.868, 6.616, 9.708], [1.166, 5.736, 10.8], [8.863, 3.274, 5.703], [6.727, 7.056, 5.854], [1.797, 2.548, 8.69], [10.22, 7.224, 12.407], [4.514, 5.25, 12.958], [3.388, 6.967, 11.11], [3.029, 1.208, 6.776], [10.347, 9.828, 12.339], [6.618, 9.534, 11.823], [9.576, 3.257, 11.954], [3.29, 5.411, 14.088], [7.755, 9.486, 5.578], [6.931, 1.698, 5.354], [4.835, 4.462, 11.562], [3.811, 8.329, 11.902], [6.109, 5.636, 7.986], [7.339, 0.576, 7.715], [10.201, 3.332, 10.448], [2.779, 5.827, 8.592], [5.842, 5.8, 6.399], [6.678, 1.872, 8.482], [9.803, 2.257, 8.159], [6.895, 0.259, 6.156], [4.951, 9.103, 9.573], [1.844, 5.682, 13.369], [0.59, 5.842, 12.332], [10.271, 7.116, 8.371], [10.006, 3.238, 6.84], [1.94, 0.757, 12.856], [5.392, 2.968, 11.843], [5.298, 10.439, 6.158], [5.909, 5.295, 10.668], [6.749, 2.119, 11.598], [10.113, 4.796, 7.286], [2.876, 5.554, 6.992], [8.895, 7.682, 9.03], [7.038, 1.926, 10.018], [7.972, 3.077, 12.03], [6.361, 9.65, 10.211], [9.525, 8.57, 11.815], [10.159, 1.929, 12.681], [8.03, 8.326, 7.825], [3.46, 4.411, 10.7], [1.516, 6.285, 6.407], [5.476, 8.4, 12.439], [0.59, 0.733, 12.046], [4.183, 9.732, 8.324], [6.624, 0.618, 12.294], [0.881, 2.665, 6.191], [4.234, 6.1, 6.268], [9.453, 8.631, 10.195], [2.097, 9.479, 15.508], [3.867, 9.425, 10.728], [2.685, 5.768, 10.23], [3.01, 3.944, 6.799], [10.464, 6.344, 6.948], [6.355, 4.455, 5.584], [4.367, 0.51, 7.362], [10.022, 4.65, 12.65], [0.605, 0.952, 10.4], [6.302, 6.274, 9.445], [2.219, 2.569, 7.11], [7.271, 3.165, 5.998], [0.36, 2.244, 9.433], [5.302, 7.548, 9.351], [9.401, 7.14, 5.941], [5.075, 1.674, 8.264], [7.411, 7.297, 19.048], [9.171, 10.17, 22.218], [2.562, 9.496, 17.978], [0.441, 2.218, 19.017], [5.671, 8.706, 20.824], [9.154, 6.461, 18.435], [2.171, 0.929, 20.638], [2.172, 3.454, 20.826], [7.422, 0.963, 22.594], [5.879, 7.192, 14.563], [10.179, 4.594, 15.849], [5.001, 9.97, 17.32], [7.42, 7.588, 21.114], [3.919, 6.214, 22.585], [7.669, 10.225, 17.929], [3.835, 3.243, 16.738], [2.172, 10.171, 22.219], [3.922, 9.022, 22.645], [9.169, 0.924, 20.635], [5.798, 0.951, 18.459], [7.407, 2.094, 19.029], [5.449, 1.913, 16.716], [2.071, 2.025, 16.897], [4.883, 9.044, 15.045], [8.231, 4.516, 15.576], [3.921, 0.964, 22.589], [2.171, 8.704, 20.827], [9.429, 2.117, 16.888], [5.672, 6.18, 20.633], [1.99, 6.16, 18.524], [3.921, 2.339, 21.118], [9.171, 3.449, 20.829], [5.671, 4.923, 22.214], [7.418, 3.774, 22.644], [3.92, 7.59, 21.116], [0.54, 3.502, 17.261], [7.42, 9.022, 22.641], [3.76, 8.332, 16.646], [3.93, 1.822, 18.923], [0.422, 3.771, 22.644], [7.779, 5.254, 17.462], [5.672, 10.172, 22.218], [9.173, 8.701, 20.826], [0.418, 6.212, 22.594], [9.118, 1.004, 18.543], [1.95, 7.229, 16.842], [9.174, 6.173, 20.633], [2.083, 0.835, 18.531], [2.165, 6.178, 20.635], [3.922, 3.773, 22.644], [2.381, 4.419, 17.638], [0.748, 8.928, 16.908], [0.421, 7.584, 21.119], [0.458, 7.505, 19.002], [5.813, 6.116, 18.325], [0.226, 10.285, 18.308], [0.422, 9.02, 22.646], [7.42, 6.215, 22.586], [8.108, 2.782, 14.754], [2.171, 4.922, 22.217], [7.42, 2.336, 21.12], [0.118, 5.012, 18.537], [3.921, 7.08, 18.759], [0.422, 2.336, 21.118], [5.671, 3.456, 20.824], [2.908, 8.746, 13.097], [3.367, 4.1, 15.024], [5.041, 4.434, 17.76], [5.674, 0.93, 20.637], [9.171, 4.921, 22.218], [0.419, 0.961, 22.59], [7.51, 8.222, 15.005], [8.174, 9.229, 16.266], [4.012, 0.898, 14.591], [7.019, 5.605, 14.496], [9.404, 7.886, 16.963], [2.738, 10.245, 14.024], [5.576, 7.176, 16.668], [9.664, 10.212, 15.737], [7.242, 0.305, 15.349], [3.84, 6.712, 14.888], [8.712, 1.319, 15.418], [5.363, 0.284, 15.545]]}, "structure_after_r2SCAN": {"cell_angstrom": [10.5, 10.5, 28.0], "elements": "O Si O O O O O O O O O O O Si Si Si O O Si Si O O O O Si Si O Si Si O Si O Si O O O O Si O Si Si O O O Si O O O O O Si O O O O O O O Si O Si O Si O O Si Si Si Si O O O O Hf O O O Hf O O O Hf O O Hf O O Hf Hf O O Hf O O O O Hf O O O O Hf Hf O Hf O Hf Hf O Hf O O O Hf O O Hf O O Hf O O O Hf Hf O Hf O O O O Hf Hf O O Hf O O O O O Hf O O Ti O O O Al O O O O Al Ti", "tags": "10011000111011110011001000001110011011000111110101101001111000011100110012112122211122112221111112212122222121121222112122112111221221122111222111111111111", "positions_angstrom": [[7.893, 8.798, 12.242], [8.002, 7.991, 6.24], [7.133, 3.147, 7.611], [7.869, 6.614, 9.709], [1.125, 5.835, 10.766], [8.863, 3.274, 5.703], [6.727, 7.056, 5.854], [1.797, 2.548, 8.69], [10.171, 7.316, 12.399], [4.455, 5.308, 12.966], [3.364, 7.025, 11.093], [3.029, 1.208, 6.776], [10.213, 9.934, 12.345], [6.57, 9.607, 11.83], [9.558, 3.347, 11.904], [3.212, 5.525, 14.057], [7.755, 9.486, 5.578], [6.931, 1.698, 5.354], [4.788, 4.513, 11.575], [3.731, 8.403, 11.881], [6.109, 5.636, 7.986], [7.339, 0.576, 7.715], [10.224, 3.399, 10.416], [2.779, 5.827, 8.592], [5.842, 5.8, 6.399], [6.678, 1.872, 8.482], [9.803, 2.257, 8.159], [6.895, 0.259, 6.156], [4.936, 9.123, 9.58], [1.779, 5.79, 13.328], [0.536, 5.94, 12.289], [10.271, 7.116, 8.371], [10.006, 3.238, 6.84], [1.9, 0.811, 12.733], [5.367, 3.023, 11.847], [5.298, 10.439, 6.158], [5.864, 5.334, 10.671], [6.729, 2.187, 11.587], [10.113, 4.796, 7.286], [2.876, 5.554, 6.992], [8.895, 7.682, 9.03], [7.018, 1.94, 10.017], [7.957, 3.162, 11.951], [6.316, 9.712, 10.224], [9.458, 8.642, 11.8], [10.131, 2.035, 12.666], [8.03, 8.326, 7.825], [3.405, 4.459, 10.728], [1.516, 6.285, 6.407], [5.39, 8.514, 12.464], [0.503, 0.804, 12.015], [4.183, 9.732, 8.324], [6.61, 0.688, 12.301], [0.881, 2.665, 6.191], [4.234, 6.1, 6.268], [9.421, 8.67, 10.181], [1.917, 9.704, 15.443], [3.825, 9.478, 10.701], [2.654, 5.817, 10.226], [3.01, 3.944, 6.799], [10.464, 6.344, 6.948], [6.355, 4.455, 5.584], [4.367, 0.51, 7.362], [9.978, 4.744, 12.593], [0.504, 0.977, 10.376], [6.297, 6.287, 9.444], [2.219, 2.569, 7.11], [7.271, 3.165, 5.998], [0.351, 2.278, 9.421], [5.319, 7.578, 9.356], [9.401, 7.14, 5.941], [5.075, 1.674, 8.264], [7.207, 7.604, 18.998], [8.947, 10.471, 22.162], [2.332, 9.79, 17.921], [0.205, 2.518, 18.958], [5.447, 9.007, 20.769], [8.939, 6.752, 18.385], [1.947, 1.23, 20.582], [1.948, 3.755, 20.771], [7.198, 1.264, 22.538], [5.704, 7.412, 14.551], [9.954, 4.873, 15.797], [4.794, 10.224, 17.295], [7.196, 7.889, 21.059], [3.695, 6.515, 22.53], [7.461, 10.51, 17.895], [3.636, 3.47, 16.779], [1.948, 10.472, 22.164], [3.698, 9.323, 22.59], [8.945, 1.224, 20.58], [5.593, 1.213, 18.415], [7.184, 2.381, 18.976], [5.256, 2.157, 16.676], [1.835, 2.288, 16.854], [4.642, 9.276, 15.014], [8.018, 4.7, 15.578], [3.697, 1.265, 22.534], [1.947, 9.005, 20.772], [9.165, 2.432, 16.824], [5.448, 6.481, 20.577], [1.776, 6.44, 18.475], [3.697, 2.64, 21.063], [8.947, 3.75, 20.774], [5.447, 5.224, 22.159], [7.194, 4.074, 22.589], [3.696, 7.891, 21.061], [0.335, 3.795, 17.206], [7.196, 9.323, 22.586], [3.57, 8.593, 16.644], [3.707, 2.125, 18.853], [0.198, 4.072, 22.589], [7.568, 5.52, 17.459], [5.448, 10.473, 22.162], [8.949, 9.002, 20.771], [0.194, 6.513, 22.539], [8.9, 1.308, 18.486], [1.747, 7.498, 16.8], [8.95, 6.474, 20.578], [1.842, 1.116, 18.482], [1.941, 6.479, 20.58], [3.698, 4.074, 22.589], [2.167, 4.693, 17.6], [0.554, 9.204, 16.842], [0.197, 7.885, 21.064], [0.242, 7.793, 18.951], [5.623, 6.39, 18.292], [0.004, 10.586, 18.231], [0.198, 9.321, 22.59], [7.196, 6.516, 22.53], [7.909, 3.015, 14.641], [1.947, 5.223, 22.162], [7.196, 2.637, 21.064], [-0.093, 5.304, 18.474], [3.707, 7.369, 18.714], [0.198, 2.637, 21.063], [5.447, 3.757, 20.768], [2.808, 8.824, 13.058], [3.223, 4.237, 15.022], [4.842, 4.709, 17.732], [5.45, 1.231, 20.582], [8.947, 5.222, 22.163], [0.195, 1.262, 22.534], [7.288, 8.52, 14.968], [7.969, 9.5, 16.231], [3.853, 1.119, 14.501], [6.899, 5.869, 14.508], [9.204, 8.172, 16.907], [2.665, 10.352, 13.96], [5.394, 7.451, 16.654], [9.455, 10.5, 15.689], [7.037, 0.568, 15.319], [3.724, 6.838, 14.855], [8.505, 1.572, 15.348], [5.159, 0.531, 15.5]]}, "run_times": ["melt and quench of 2 cells with the learned potential PET-MAD, 64 runs (155 atoms): 1,878 to 4,129 s each on 4 vCPUs (AMD EPYC, Intel Xeon).", "r²SCAN relaxation, 128 runs (155 atoms): 105 to 705 s each on 16 vCPUs (AMD EPYC, Intel Xeon).", "HSE06 single point, 4 runs (155 atoms): 358 to 824 s each on 16 vCPUs (AMD EPYC, Intel Xeon)."]}